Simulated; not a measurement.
{"formula": "Ba4AlBi4", "space_group": "P4_2/nmc", "property": "electric field gradients and quadrupole couplings", "method": {"name": "r²SCAN+rVV10", "program": "dft", "known_error": "In our tests on 74 crystals, 83 quadrupole couplings of various elements lay typically 10% from the measured ones, and within 25% four times in five, though small ones can be far off."}, "notes": ["The gradients are for atoms at rest. Vzz is the tensor's principal value of largest size. A coupling is the size of eQVzz/h, for the isotope's tabulated quadrupole moment Q (Stone, IAEA, INDC(NDS)-0833, 2021, and for Bi arXiv:2503.19488). The gradients are calculated with harder PAW data than usual, which can change the gradients at elements other than Bi by about a tenth.", "Spin–orbit coupling is left out, which can move the gradients at and beside Bi. In our tests it moved some heavy elements' by next to nothing, and Bi's in Bi₂Se₃ by over half."], "caution": "Some of these results are doubtful; see the notes after them.", "values": {"sites": {"Ba": {"Vzz_1e21_V_per_m2": -3.31, "asymmetry": 0.82, "isotope": "137Ba", "quadrupole_coupling_size_MHz": 18.9, "highest_NQR_line_MHz": 10.4}, "Al": {"Vzz_1e21_V_per_m2": 0.27, "asymmetry": 0.0, "isotope": "27Al", "quadrupole_coupling_size_MHz": 0.957, "highest_NQR_line_MHz": 0.287}, "Bi": {"Vzz_1e21_V_per_m2": 37.1, "asymmetry": 0.34, "Vzz_axis": "towards a neighbouring Al", "isotope": "209Bi", "quadrupole_coupling_size_MHz": 379, "highest_NQR_line_MHz": 62.6}}}, "structure": {"origin_choice": 2, "cell": {"a": 10.108, "c": 7.29}, "sites": [["Ba", "8g", 0.25, 0.0142, 0.5524], ["Al", "2a", 0.75, 0.25, 0.75], ["Bi", "8g", 0.25, 0.5168, 0.0444]], "relaxed_in": "r²SCAN+rVV10", "starting_structure": "a calculated one from the Alexandria database"}, "ground_state": {"method": "r²SCAN+rVV10", "program": "dft", "energy_above_hull_meV_per_atom": 43, "magnetic_order": "none"}, "notes_on_the_results": {"notes": ["By Löwdin's projections, Bi's p orbital along the axis of Vzz holds 1.10 electrons, and the two across it 1.34 each on average. These counts move charge from anions to cations, so they compare only between sites with like neighbours, and to about 0.03 electron. In our tests such counts followed large changes of a gradient, but not always those of about 10%.", "At Ba and Al, a coarser mesh of k-points may change the gradient by up to a quarter, or by 0.04 × 10²¹ V/m² where it is small.", "Where the asymmetry is near 1, Vzz's sign and axis say little.", "The remaining notes are on the crystal's structure and ground state.", "Spin–orbit coupling takes the ground state's density of states at the Fermi level from 0.60 to 0.43 per eV per atom. So large a change may come from a sharp peak, and is then unreliable."]}, "run_times": {"this_property": ["r²SCAN+rVV10 single point with electric field gradients, 2 runs (18 atoms, 800 eV cutoff): 41 s (175 k-points) and 69 s (250 k-points) on 16 vCPUs (AMD EPYC).", "r²SCAN+rVV10 single point (18 atoms, 175 k-points): 31 s on 16 vCPUs (AMD EPYC).", "Together these used 38 vCPU-minutes."]}}